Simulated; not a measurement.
{"formula": "Bi2(SO4)3", "space_group": "C2/c", "property": "Raman spectrum", "method": {"name": "harmonic modes at Γ, from force constants, Born charges and Raman tensors by perturbation theory in r²SCAN, with Placzek's formula for a powder's areas at 532 nm and 300 K, off resonance", "program": "The DFT code, with our own scripts for the modes, their symmetries and their areas", "known_error": "In our tests on 40 insulators, half of 110 measured Raman lines were met within 1.4%, and nine in ten within 7%; the line of largest area was the one that is measured strongest in 8 of 10 crystals (whose spectra we took from memory), and no efficiency was set against a measured one."}, "notes": ["Strongest means of largest area. Widths aren't calculated, and a narrow line may stand taller.", "Only a few kinds of bond are examined in naming a mode's motion, so it may also stretch others.", "The vibrations are calculated without spin–orbit coupling, which can shift them with such heavy atoms.", "The remaining notes are on the crystal's structure and ground state.", "With spin–orbit coupling a gap in r²SCAN is usually too narrow, so it needn't be nearer the real one than the gap without."], "caution": "Some of these results are doubtful; see the notes after them.", "values": {"lines_allowed_by_symmetry": 51, "strongest_line_cm-1": 52, "strongest_line_percent_of_area": 14, "strongest_line_efficiency_1e-9_per_cm_per_sr": 99, "total_efficiency_1e-9_per_cm_per_sr": 730, "lines": [{"frequency_cm-1": 32, "symmetry": "Bg", "area_percent_of_strongest": null, "kinetic_energy_and_motion": "Bi 71%, O 28%"}, {"frequency_cm-1": 52, "symmetry": "Ag", "area_percent_of_strongest": 100, "kinetic_energy_and_motion": "Bi 85%"}, {"frequency_cm-1": 56, "symmetry": "Bg", "area_percent_of_strongest": 9, "kinetic_energy_and_motion": "Bi 79%, O 18%"}, {"frequency_cm-1": 62, "symmetry": "Ag", "area_percent_of_strongest": 6, "kinetic_energy_and_motion": "Bi 89%"}, {"frequency_cm-1": 69, "symmetry": "Bg", "area_percent_of_strongest": 8, "kinetic_energy_and_motion": "Bi 76%, O 24%"}, {"frequency_cm-1": 86, "symmetry": "Ag", "area_percent_of_strongest": 9, "kinetic_energy_and_motion": "O 55%, S 28%, Bi 17%; shifts SO₄ groups"}, {"frequency_cm-1": 101, "symmetry": "Bg", "area_percent_of_strongest": 4, "kinetic_energy_and_motion": "O 73%, S 17%; shifts SO₄ groups"}, {"frequency_cm-1": 103, "symmetry": "Bg", "area_percent_of_strongest": 3, "kinetic_energy_and_motion": "O 62%, Bi 32%"}, {"frequency_cm-1": 103, "symmetry": "Ag", "area_percent_of_strongest": 3, "kinetic_energy_and_motion": "O 66%, S 29%; shifts SO₄ groups"}, {"frequency_cm-1": 109, "symmetry": "Ag", "area_percent_of_strongest": 3, "kinetic_energy_and_motion": "Bi 57%, O 34%"}, {"frequency_cm-1": 123, "symmetry": "Bg", "area_percent_of_strongest": 1, "kinetic_energy_and_motion": "O 79%; turns SO₄ groups"}, {"frequency_cm-1": 135, "symmetry": "Ag", "area_percent_of_strongest": 21, "kinetic_energy_and_motion": "O 87%; turns SO₄ groups"}, {"frequency_cm-1": 141, "symmetry": "Ag", "area_percent_of_strongest": 52, "kinetic_energy_and_motion": "O 63%, S 20%, Bi 18%; shifts SO₄ groups"}, {"frequency_cm-1": 145, "symmetry": "Bg", "area_percent_of_strongest": "<1", "kinetic_energy_and_motion": "O 78%, S 17%; shifts SO₄ groups"}, {"frequency_cm-1": 159, "symmetry": "Bg", "area_percent_of_strongest": 7, "kinetic_energy_and_motion": "O 75%, S 21%; shifts SO₄ groups"}, {"frequency_cm-1": 170, "symmetry": "Ag", "area_percent_of_strongest": 3, "kinetic_energy_and_motion": "O 87%; turns SO₄ groups"}, {"frequency_cm-1": 171, "symmetry": "Bg", "area_percent_of_strongest": 4, "kinetic_energy_and_motion": "O 84%, S 15%"}, {"frequency_cm-1": 188, "symmetry": "Bg", "area_percent_of_strongest": 7, "kinetic_energy_and_motion": "O 91%; turns SO₄ groups"}, {"frequency_cm-1": 193, "symmetry": "Ag", "area_percent_of_strongest": 19, "kinetic_energy_and_motion": "O 80%; turns SO₄ groups"}, {"frequency_cm-1": 196, "symmetry": "Bg", "area_percent_of_strongest": 6, "kinetic_energy_and_motion": "O 81%, S 17%; shifts SO₄ groups"}, {"frequency_cm-1": 206, "symmetry": "Ag", "area_percent_of_strongest": 77, "kinetic_energy_and_motion": "O 88%; turns SO₄ groups"}, {"frequency_cm-1": 214, "symmetry": "Bg", "area_percent_of_strongest": "<1", "kinetic_energy_and_motion": "O 77%, S 21%; shifts SO₄ groups"}, {"frequency_cm-1": 232, "symmetry": "Bg", "area_percent_of_strongest": 2, "kinetic_energy_and_motion": "O 70%, S 26%; shifts SO₄ groups"}, {"frequency_cm-1": 232, "symmetry": "Ag", "area_percent_of_strongest": 14, "kinetic_energy_and_motion": "O 94%; turns SO₄ groups"}, {"frequency_cm-1": 411, "symmetry": "Ag", "area_percent_of_strongest": 15, "kinetic_energy_and_motion": "O 100%; bends SO₄ groups"}, {"frequency_cm-1": 418, "symmetry": "Bg", "area_percent_of_strongest": 2, "kinetic_energy_and_motion": "O 100%; bends SO₄ groups"}, {"frequency_cm-1": 429, "symmetry": "Ag", "area_percent_of_strongest": 25, "kinetic_energy_and_motion": "O 99%; bends SO₄ groups"}, {"frequency_cm-1": 454, "symmetry": "Ag", "area_percent_of_strongest": 4, "kinetic_energy_and_motion": "O 99%; bends SO₄ groups"}, {"frequency_cm-1": 473, "symmetry": "Bg", "area_percent_of_strongest": 2, "kinetic_energy_and_motion": "O 97%; bends SO₄ groups"}, {"frequency_cm-1": 484, "symmetry": "Ag", "area_percent_of_strongest": 6, "kinetic_energy_and_motion": "O 96%; bends SO₄ groups"}, {"frequency_cm-1": 569, "symmetry": "Ag", "area_percent_of_strongest": 5, "kinetic_energy_and_motion": "O 74%, S 26%; bends SO₄ groups"}, {"frequency_cm-1": 585, "symmetry": "Bg", "area_percent_of_strongest": 2, "kinetic_energy_and_motion": "O 80%, S 20%; bends SO₄ groups"}, {"frequency_cm-1": 594, "symmetry": "Ag", "area_percent_of_strongest": 4, "kinetic_energy_and_motion": "O 78%, S 22%; bends SO₄ groups"}, {"frequency_cm-1": 596, "symmetry": "Bg", "area_percent_of_strongest": "<1", "kinetic_energy_and_motion": "O 80%, S 19%; bends SO₄ groups"}, {"frequency_cm-1": 601, "symmetry": "Ag", "area_percent_of_strongest": 4, "kinetic_energy_and_motion": "O 80%, S 20%; bends SO₄ groups"}, {"frequency_cm-1": 605, "symmetry": "Bg", "area_percent_of_strongest": 1, "kinetic_energy_and_motion": "O 80%, S 20%; bends SO₄ groups"}, {"frequency_cm-1": 632, "symmetry": "Bg", "area_percent_of_strongest": "<1", "kinetic_energy_and_motion": "O 72%, S 28%; bends SO₄ groups"}, {"frequency_cm-1": 638, "symmetry": "Ag", "area_percent_of_strongest": 11, "kinetic_energy_and_motion": "O 75%, S 25%; bends SO₄ groups"}, {"frequency_cm-1": 643, "symmetry": "Bg", "area_percent_of_strongest": "<1", "kinetic_energy_and_motion": "O 79%, S 21%; bends SO₄ groups"}, {"frequency_cm-1": 978, "symmetry": "Ag", "area_percent_of_strongest": 4, "kinetic_energy_and_motion": "O 96%; stretches S–O"}, {"frequency_cm-1": 988, "symmetry": "Bg", "area_percent_of_strongest": 5, "kinetic_energy_and_motion": "O 94%; stretches S–O"}, {"frequency_cm-1": 997, "symmetry": "Ag", "area_percent_of_strongest": 10, "kinetic_energy_and_motion": "O 61%, S 39%; stretches S–O antisymmetrically"}, {"frequency_cm-1": 997, "symmetry": "Ag", "area_percent_of_strongest": 88, "kinetic_energy_and_motion": "O 95%; stretches S–O"}, {"frequency_cm-1": 1034, "symmetry": "Bg", "area_percent_of_strongest": "<1", "kinetic_energy_and_motion": "O 55%, S 44%; stretches S–O antisymmetrically"}, {"frequency_cm-1": 1044, "symmetry": "Bg", "area_percent_of_strongest": 6, "kinetic_energy_and_motion": "O 59%, S 41%; stretches S–O antisymmetrically"}, {"frequency_cm-1": 1059, "symmetry": "Ag", "area_percent_of_strongest": 35, "kinetic_energy_and_motion": "O 60%, S 40%; stretches S–O antisymmetrically"}, {"frequency_cm-1": 1080, "symmetry": "Ag", "area_percent_of_strongest": 59, "kinetic_energy_and_motion": "O 59%, S 41%; stretches S–O antisymmetrically"}, {"frequency_cm-1": 1107, "symmetry": "Bg", "area_percent_of_strongest": 13, "kinetic_energy_and_motion": "O 55%, S 45%; stretches S–O antisymmetrically"}, {"frequency_cm-1": 1145, "symmetry": "Bg", "area_percent_of_strongest": 23, "kinetic_energy_and_motion": "O 53%, S 47%; stretches S–O antisymmetrically"}, {"frequency_cm-1": 1153, "symmetry": "Ag", "area_percent_of_strongest": 39, "kinetic_energy_and_motion": "O 57%, S 42%; stretches S–O antisymmetrically"}, {"frequency_cm-1": 1200, "symmetry": "Bg", "area_percent_of_strongest": 17, "kinetic_energy_and_motion": "O 56%, S 44%; stretches S–O antisymmetrically"}], "optical_modes_by_where_symmetry_allows_them": {"Raman": "25Ag + 26Bg", "infrared": "24Au + 24Bu"}, "mean_electronic_permittivity": 3.2}, "structure": {"cell": {"a": 17.425, "b": 6.807, "c": 8.354, "beta": 101.54}, "sites": [["Bi", "8f", 0.1498, 0.1051, 0.0526], ["S", "4e", 0, 0.9294, 0.25], ["S", "8f", 0.189, 0.4088, 0.6937], ["O", "8f", 0.0214, 0.1907, 0.8993], ["O", "8f", 0.0694, 0.0558, 0.2439], ["O", "8f", 0.1424, 0.409, 0.1659], ["O", "8f", 0.1516, 0.2544, 0.5847], ["O", "8f", 0.1982, 0.3521, 0.8697], ["O", "8f", 0.2286, 0.056, 0.3262]], "relaxed_in": "r²SCAN", "starting_structure": "a calculated one from the Materials Project"}, "ground_state": {"method": "r²SCAN", "program": "dft", "energy_above_hull_meV_per_atom": 0, "magnetic_order": "none"}, "notes_on_the_results": {"notes": ["Its lines under 50 cm⁻¹ aren't counted among the strongest, in the shares or in the efficiencies. They lie close to the laser's own line, and their areas go nearly as the inverse square of an unsure frequency. As calculated, and in percent of the strongest line above 50 cm⁻¹, the area is 34 at 32 cm⁻¹.", "The line at 997 cm⁻¹ is 88% as strong as the strongest, so a small error could make them change places.", "In the vibration at 52 cm⁻¹, with the largest move of an atom taken as 0.1 Å, the first-order changes of length include −0.02 to +0.06 Å for Bi–O (2.29 to 2.61 Å long, and changing most at 2.35).", "A separate calculation of its harmonic spectrum, by frozen waves, found no imaginary mode at its own wavevectors.", "The remaining notes are on the crystal's structure and ground state.", "Learned potentials relaxed some other structures of this formula and put them higher, and DFT didn't calculate them, so one may still be lower.", "Without spin–orbit coupling, a wide gap in r²SCAN of an oxide of Bi is typically within about 10% of the measured edge of absorption."]}, "run_times": {"this_property": ["r²SCAN DFPT Γ-point phonons, permittivity and Born charges with their ground state (34 atoms, 30 k-points, further k-points of its own for the field's response): 2.2 min on 16 vCPUs (AMD EPYC).", "r²SCAN DFPT Raman tensors and χ⁽²⁾ with their ground state (34 atoms, 18 k-points, 3×3×3 k-mesh for the density and further k-points of its own for the field's response): 2.5 min on 16 vCPUs (AMD EPYC).", "Together these used 75 vCPU-minutes."]}}